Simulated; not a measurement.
{"formula": "Y4SnSbN", "space_group": "Cmcm", "property": "relaxed structure and formation energy", "method": {"name": "r²SCAN+rVV10", "program": "dft", "known_error": "On compounds with a large volume per atom in our tests, it missed measured formation enthalpies by 0.06 eV per atom and volumes by 1.7% on average. Its competing phases and elements may have used any of our builds. Put on one zero, their energies agreed within 0.13 meV per atom in nine of ten, but about one magnetic run in fifty ended in another state."}, "notes": ["A learned potential took the relaxation's first steps, and DFT finished it. No distortion of lower symmetry was looked for, except any that an order of spins or orbitals brings, so the crystal may be unstable against one.", "The values with spin–orbit coupling rest on a further run, with no atom moved and the spins started along c. All the others leave it out.", "The hull is built from a list of measured and predicted phases of these elements, in the same method. Most of those were relaxed by a learned potential and then loosely by DFT, which in a few left the potential's cell as it was.", "In our tests the cohesive energies of 22 transition metals missed by 0.4 eV per atom on average, and a compound carries its elements' errors in proportion.", "The states at the Fermi level are averaged over about 0.1 eV.", "A label such as Y1 counts that element's sites, in the structure's order.", "Our list of phases has no other structure of this formula, so none was compared."], "caution": "Some of these results are doubtful; see the notes after them.", "values": {"formation_energy_eV_per_atom": -1.255, "energy_above_hull_meV_per_atom": 82, "cohesive_energy_eV_per_atom": 5.32, "band_gap_eV": 0.0, "states_at_fermi_level_per_eV_per_atom": 0.43, "unenhanced_sommerfeld_coefficient_mJ_per_K2_per_mol_of_atoms": 1.02, "density_g_per_cm3": 5.88, "volume_Å3_per_atom": 24.61, "magnetic_order": "ferromagnetic", "kind_of_order_is_decided_in_this_method": true, "net_moment_μB_per_formula_unit": 1.52, "formation_energy_with_spin_orbit_eV_per_atom": -1.255, "band_gap_with_spin_orbit_eV": 0.0, "states_at_fermi_level_with_spin_orbit_per_eV_per_atom": 0.44, "dimensions_of_bonding": 3, "is_polar": false, "nearest_neighbours_Å": {"Y–N": 2.32, "Y–Sn": 3.11, "Y–Sb": 3.13}, "neighbours": {"Y1": "1 N at 2.63 Å, 3 Sb (1 at 3.13 and 2 at 3.29 Å), 2 Sn at 3.29 Å and 4 Y at 3.50 Å", "Y2": "1 N at 2.65 Å, 3 Sn (1 at 3.11 and 2 at 3.29 Å), 2 Sb at 3.29 Å and 4 Y at 3.51 Å", "Y3": "2 N at 2.32 Å (180° apart), 2 Sb at 3.25 Å, 2 Sn at 3.25 Å and 8 Y (4 at 3.27, 2 at 3.50 and 2 at 3.51 Å)", "Sn": "9 Y (1 at 3.11, 4 at 3.25 and 4 at 3.29 Å)", "Sb": "9 Y (1 at 3.13, 4 at 3.25 and 4 at 3.29 Å)", "N": "6 Y (4 at 2.32, 1 at 2.63 and 1 at 2.65 Å) [NY₆ octahedron, uneven bonds]"}, "lowest_mixture_of_other_formulas": [{"formula": "Y10Sn3Sb3", "space_group": "P-62m", "share_of_atoms": 0.381, "formation_energy_eV_per_atom": -1.008, "structure_is_from": "Alexandria"}, {"formula": "YN", "space_group": "Fm-3m", "share_of_atoms": 0.286, "formation_energy_eV_per_atom": -2.035, "structure_is_from": "the Materials Project"}, {"formula": "Y5Sn3", "space_group": "P6_3/mcm", "share_of_atoms": 0.191, "formation_energy_eV_per_atom": -0.895, "structure_is_from": "the Materials Project"}, {"formula": "YSb", "space_group": "Fm-3m", "share_of_atoms": 0.143, "formation_energy_eV_per_atom": -1.405, "structure_is_from": "the Materials Project"}], "energy_above_that_mixture_meV_per_atom": 82}, "structure": {"cell": {"a": 6.548, "b": 16.069, "c": 6.55}, "sites": [["Y", "4c", 0, 0.0863, 0.25], ["Y", "4c", 0, 0.4146, 0.25], ["Y", "8d", 0.25, 0.25, 0], ["Sn", "4c", 0, 0.608, 0.25], ["Sb", "4c", 0, 0.8915, 0.25], ["N", "4c", 0, 0.2498, 0.25]], "relaxed_in": "r²SCAN+rVV10", "before_relaxation": {"source": "a calculated one from the Alexandria database", "space_group": "Cmcm", "cell": {"a": 6.613, "b": 16.096, "c": 6.606}, "sites": [["Y", "4c", 0, 0.0879, 0.25], ["Y", "4c", 0, 0.4124, 0.25], ["Y", "8d", 0.25, 0.25, 0], ["Sn", "4c", 0, 0.6072, 0.25], ["Sb", "4c", 0, 0.8923, 0.25], ["N", "4c", 0, 0.251, 0.25]]}}, "notes_on_the_results": {"notes": ["The formation energy is relative to hcp Y (ferromagnetic in r²SCAN+rVV10, unlike the real metal; the moments lower that metal by about 40 meV per Y atom), grey Sn, rhombohedral Sb and N₂ molecules.", "DFT often gives a metal weak moments that the real one lacks, so this one's may not be real."]}, "run_times": {"relaxation_and_ground_state": ["The learned potential PET-MAD, first guess at the structure, which DFT may not use (14 atoms): 26 s on 4 vCPUs (AMD EPYC).", "r²SCAN+rVV10 single point, 2 runs (14 atoms): 15 s (120 k-points, light settings) and 27 s (36 k-points, spin-polarised) on 4 vCPUs (Intel Xeon).", "r²SCAN+rVV10 single point, 13 runs: from 6 s (14 atoms, 120 k-points, spin-polarised, light settings) to 1.7 min (28 atoms, 72 k-points, spin-polarised, light settings) on 16 vCPUs, summing to 7.5 min.", "r²SCAN+rVV10 relaxation, 2 runs (14 atoms, 120 k-points, 5 steps): 14 s (spin-polarised) and 22 s on 16 vCPUs.", "r²SCAN+rVV10 single point with band energies (14 atoms, 270 k-points, bands at 128 k-points, spin-polarised): 47 s on 16 vCPUs (Intel Xeon).", "r²SCAN+rVV10 single point with density of states (14 atoms, 75 k-points, 600-point k-mesh for the density of states, spin-polarised): 37 s on 16 vCPUs (Intel Xeon).", "r²SCAN+rVV10+SOC single point with density of states (14 atoms, 75 k-points, 600-point k-mesh for the density of states): 81 s on 16 vCPUs (Intel Xeon).", "Together these used 3.0 vCPU-hours."]}}